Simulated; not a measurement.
{"formula": "Cs2PbNpS4", "space_group": "P2/m", "property": "refractive index and optical absorption", "method": {"name": "r²SCAN+rVV10 by independent particles, moved to HSE06's gap, without excitons, local fields, phonons or spin–orbit coupling", "program": "dft", "known_error": "We have no test on magnets, and in our tests on 54 other crystals with direct gaps over 1.2 eV, it missed the refractive index measured below the gap by 3% on average."}, "notes": ["In a magnet one shift for all transitions is crude, and those within an ion's own shell, which colour many such crystals, are missing. With Pb and Np, spin–orbit coupling could lower the edge by anything from almost nothing to about 1.2 eV, and no value from this spectrum is corrected for that. If p, d or f levels of Pb and Np form a band edge, spin–orbit coupling mixes them, which can brighten a weak or forbidden transition, though not one that parity forbids, and can shrink the spread between polarisations. r²SCAN+rVV10 misplaces the f levels of Np, so the transitions from or to them are unreliable.", "Spin–orbit coupling, which is left out, splits a partly filled f shell, and may change the gap and this spectrum markedly.", "The onsets share the error of HSE06's gap. We have no test on such magnets, and in our tests on four magnetic dioxides of actinides HSE06 missed the measured gap by 0.3 eV on average.", "The remaining notes are on the crystal's structure and ground state.", "A partly filled 5f shell has several states in r²SCAN, and a calculation can end in one that is up to 0.1 eV per atom above the lowest, with another gap and another ranking of the magnetic orders.", "The ground state's moments on neptunium are the spins alone, without the orbital moments that spin–orbit coupling brings. The real moments on neptunium, and their order, may be quite different, or they may vanish.", "r²SCAN puts the filled 5f levels of neptunium too high and the empty ones too low, so the real gap may be much wider than r²SCAN's.", "r²SCAN+rVV10 can choose the wrong magnetic order, or give one to a crystal that really has none."], "caution": "Some of these results are doubtful; see the notes after them.", "structure": {"cell": {"a": 7.36, "b": 4.182, "c": 8.291, "beta": 106.47}, "sites": [["Cs", "1a", 0, 0, 0], ["Cs", "1e", 0.5, 0.5, 0], ["Pb", "1f", 0, 0.5, 0.5], ["Np", "1g", 0.5, 0, 0.5], ["S", "2m", 0.2594, 0, 0.6876], ["S", "2n", 0.2923, 0.5, 0.3165]], "relaxed_in": "r²SCAN+rVV10", "starting_structure": "a calculated one from the Alexandria database"}, "values": {"refractive_index_at_long_wavelengths": 2.36, "electronic_permittivity": 5.55, "refractive_index_at_589_nm": 2.59, "refractive_index_at_589_nm_by_polarisation": {"nearly perpendicular to the ab plane": 2.36, "at 3° from a": 2.67, "along b": 2.71}, "birefringence_at_long_wavelengths": 0.212, "birefringence_at_589_nm": 0.355, "abbe_number": null, "onset_of_direct_absorption_at_1_per_μm_eV": 2.01, "onset_above_band_gap_eV": 0.2, "onset_of_direct_absorption_at_10_per_μm_eV": 3.63, "direct_absorption_at_589_nm_per_μm": 2.1, "efficiency_of_an_ideal_solar_cell_0.5_μm_thick_by_direct_absorption_percent": 19.3}, "ground_state": {"method": "r²SCAN+rVV10", "program": "dft", "energy_above_hull_meV_per_atom": 0, "magnetic_order": "antiferromagnetic"}, "notes_on_the_results": {"notes": ["Every transition is moved up by 0.84 eV, which makes the least direct gap 1.91 eV, as in HSE06. The band gap in HSE06 is 1.81 eV, and without phonons nothing is absorbed between the two.", "The transition across r²SCAN+rVV10's least direct gap is forbidden or nearly so: its Kane energy 2|p|²/m is under 0.01 eV. The first transition at that point whose mean Kane energy is 1 eV or more lies 2.49 eV higher.", "Some polarisation reaches 1 per μm at 1.99 eV, and at 2.61 eV all of them do, a spread of 0.62 eV. The first polarisation lies along b and the last nearly perpendicular to the ab plane, 90° apart.", "Up to 9 eV, the mean ε₂, smoothed by 0.1 eV, has peaks of 1.1 at 2.6 eV, 8.7 at 6.0 eV and 4.7 at 8.0 eV.", "Light of 589 nm lies above the direct gap, so the index there is the real part of a complex one, which we haven't tested and which can change fast with the wavelength. The mean index rises by 0.1902 from 656 to 486 nm, for an Abbe number of 8.3, which doesn't count, since the crystal absorbs at or near those wavelengths.", "Sunlight (AM1.5G) offers 19.4 mA/cm² above the band gap of 1.81 eV, of which a film 500 nm thick on a mirror, with no reflection at its front, absorbs 14.0 by direct transitions. With only the radiative loss of a perfect absorber with that gap, a film's efficiency would be 19.3%."]}, "run_times": {"this_property": ["HSE06 single point with band energies, 2 runs (16 atoms, 18 k-points, bands at 9 k-points, spin-polarised): 14 to 15 min each on 16 vCPUs (Intel Xeon).", "PBEsol+U single point, 2 runs (16 atoms, 6 k-points, spin-polarised): 14 to 24 s each on 4 vCPUs (Intel Xeon).", "PBEsol+U search for the lowest filling of the orbitals (16 atoms, 6 k-points, spin-polarised, light settings): 2.4 min on 4 vCPUs (Intel Xeon).", "r²SCAN+rVV10 single point with independent-particle optics, 2 runs (16 atoms, 80 k-points, spin-polarised): 2.8 min (1 k-point for the optics, 50 empty bands) and 19 min (110 empty bands, k·p interpolation between the k-points) on 16 vCPUs (Intel Xeon).", "Together these used 14 vCPU-hours."]}}